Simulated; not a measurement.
{"formula": "SbAsTeSe2", "space_group": "R3m", "property": "point defect", "of": {"defect": "N on Te's site"}, "method": {"name": "r²SCAN+rVV10 supercell at one k-point, searched from several starting structures in PBEsol, corrected for its size, and set against HSE06's band edges", "program": "VASP 6.6.1, with our DFT code for the band edges and the permittivity, and pydefect 0.10.1 for the correction", "known_error": "Twenty-four acceptors' levels were 0.26 eV from measured ones on average, and mostly too deep; formation energies were 0.5 eV off for Schottky and Frenkel pairs, nearly all in halides, and a like calculation of neutral oxygen vacancies was 0.8 eV off."}, "notes": ["N₂ is taken as no richer than at 1000 K and 1 bar, and all else is at 0 K.", "Only the nearest neighbours are listed, so longer bonds may be left out.", "The remaining notes are on the crystal's structure and ground state.", "The ground state's two gaps alone don't show whether spin–orbit coupling has inverted the bands.", "Without spin–orbit coupling, a narrow gap in r²SCAN+rVV10 of a compound of Sb, Te, Hg or Tl can be too wide as well as too narrow.", "With spin–orbit coupling a gap in r²SCAN+rVV10 is usually too narrow, unless the bands are inverted, so it needn't be nearer the real one than the gap without."], "caution": "Some of these results are doubtful; see the notes after them.", "structure": {"cell": {"a": 3.994, "c": 29.117}, "sites": [["Sb", "3a", 0, 0, 0], ["As", "3a", 0, 0, 0.2115], ["Te", "3a", 0, 0, 0.8235], ["Se", "3a", 0, 0, 0.3875], ["Se", "3a", 0, 0, 0.6035]], "relaxed_in": "r²SCAN+rVV10", "starting_structure": "a calculated one, made by putting other elements into a structure from the Materials Project or the Crystallography Open Database and relaxing it with the learned potential PET-OMat"}, "values": {"host_band_gap_eV": 0.48, "stable_charges": [0, -1], "transition_levels": [{"charges": "0/-1", "above_valence_band_eV": 0.0, "below_conduction_band_eV": 0.48, "kind": "shallow acceptor"}], "formation_energy_with_fermi_level_at_valence_band_top_eV": {"0": 3.07, "-1": 3.07}, "formation_energy_with_fermi_level_in_mid_gap_eV": 2.83, "growth_for_these_energies": {"favours_the_defect": "most", "chemical_potentials_from_elements_at_0_K_eV": {"N": -1.03, "Te": -0.01}, "in_equilibrium_with": ["the phases into which the crystal would decompose, in its place", "elemental As", "N₂ gas at 1000 K and 1 bar", "solid As₂Te₃ from the Materials Project"]}}, "ground_state": {"method": "r²SCAN+rVV10", "program": "our DFT code", "energy_above_hull_meV_per_atom": 6, "magnetic_order": "none"}, "notes_on_the_results": {"notes": ["Charges from +1 to −1 were calculated, in a supercell of 50 atoms whose images lie 10.6 Å apart. There, at one mean-value k-point, away from Γ, VASP relaxed nine defect structures with PBEsol, and then, with r²SCAN+rVV10, the best at each charge that the defect held. A relaxation stops, often at its first step in the second functional, once it is predicted to gain under 4 meV more in the first or 8 meV in the second, and that gain is counted. One that runs out of steps may have up to 50 meV left. The size correction (after Kumagai and Oba) uses a static permittivity of 20 to over 200 by axis, from our DFT code's perturbation theory with r²SCAN. That functional gives this crystal a direct gap of only 0.30 eV, so the permittivity is a rough one, from a coarse k-mesh that avoids the points of high symmetry.", "Aligned by the mean electrostatic potential, HSE06's valence-band top lies 0.11 eV below r²SCAN+rVV10's, and its conduction-band bottom 0.10 eV above r²SCAN+rVV10's, whose gap is 0.27 eV with the supercell's settings. These values leave out spin–orbit coupling, which narrows the ground state's gap by 0.13 eV. Unless it is said below, a deep level stays put while those edges move, so its depth changes by that edge's shift.", "The level (0/−1) is shallow: no deeper state of its hole was found by a search that began in PBEsol, and a hydrogen-like model with a calculated band mass of 0.25 free-electron masses binds it by under 0.01 eV.", "At a charge of −1, it has 3 As at 1.93 to 1.98 Å, where Te had 3 As at 2.80 Å, and lies 1.0 Å off the site.", "These energies put the crystal 6 meV per atom above its competing phases of other formulas, which is within the functional's error, so it is taken as level with them, which narrows the chemical potentials' range or fixes them.", "With the Fermi level at the valence-band top, the formation energy is 4.00 eV at a charge of +1. By these runs that charge is never stable, and in a larger cell the defect may not keep it."]}, "run_times": {"this_property": ["Our DFT code, r²SCAN single point, 2 runs (5 atoms): 6 s (100 k-points) and 8 s (392 k-points) on 4 vCPUs (AMD EPYC).", "Our DFT code, r²SCAN single point with band energies, 3 runs (5 atoms, 200 k-points): from 6 s (bands at 3 k-points) to 18 s (bands at 104 k-points) on 4 vCPUs (AMD EPYC), summing to 32 s.", "Our DFT code, HSE06 single point with band energies (5 atoms, 121 k-points, bands at 6 k-points): 71 s on 16 vCPUs (Intel Xeon).", "Our DFT code, r²SCAN single point with band energies (5 atoms, 169 k-points, bands at 4 k-points): 5 s on 4 vCPUs (AMD EPYC 9R45).", "Our DFT code, r²SCAN DFPT permittivity and Born charges with their ground state (5 atoms, 100 k-points): 3.9 min on 4 vCPUs (AMD EPYC 9R45).", "Our DFT code, r²SCAN DFPT Γ-point phonons with their ground state (5 atoms, 100 k-points): 17 min on 4 vCPUs (Intel Xeon Platinum 8375C).", "pydefect, finite-size charge corrections, 8 runs: 3 to 4 s each on 4 vCPUs (AMD EPYC), summing to 26 s.", "Its runs, timed or not, include those on the perfect crystal, and any on an element, but not those behind its hull of competing phases."]}}